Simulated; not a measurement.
{"formula": "Sc2TiZn3", "space_group": "P4/mmm", "property": "relaxed structure and formation energy", "method": {"name": "r²SCAN", "program": "dft", "known_error": "On alloys and other crystals with few anions or none in our tests, it missed measured formation enthalpies by 0.05 eV per atom and volumes by 1.5% on average. Its competing phases and elements may have used any of our builds. Put on one zero, their energies agreed within 0.13 meV per atom in nine of ten, but about one magnetic run in fifty ended in another state."}, "notes": ["A learned potential took the relaxation's first steps, and DFT finished it. No distortion of lower symmetry was looked for, except any that an order of spins or orbitals brings, so the crystal may be unstable against one.", "The hull is built from a list of measured and predicted phases of these elements, in the same method. Most of those were relaxed by a learned potential and then loosely by DFT, which in a few left the potential's cell as it was.", "In our tests the cohesive energies of 22 transition metals missed by 0.4 eV per atom on average, and a compound carries its elements' errors in proportion.", "The states at the Fermi level are averaged over about 0.1 eV.", "A label such as Zn1 counts that element's sites, in the structure's order.", "The formation energy is relative to hcp Sc (ferromagnetic in r²SCAN, unlike the real metal; the moments lower that metal by about 40 meV per Sc atom), ω-Ti (lower in r²SCAN than its usual form) and hcp Zn.", "Our list of phases has no other structure of this formula, so none was compared.", "r²SCAN can give a metal moments that are too large, or that the real one lacks, and can choose the wrong order."], "caution": "Some of these results are doubtful; see the notes after them.", "values": {"formation_energy_eV_per_atom": -0.338, "energy_above_hull_meV_per_atom": 21, "cohesive_energy_eV_per_atom": 3.2, "band_gap_eV": 0.0, "states_at_fermi_level_per_eV_per_atom": 0.54, "unenhanced_sommerfeld_coefficient_mJ_per_K2_per_mol_of_atoms": 1.27, "density_g_per_cm3": 5.3, "volume_Å3_per_atom": 17.42, "magnetic_order": "antiferromagnetic", "kind_of_order_is_decided_in_this_method": true, "net_moment_μB_per_formula_unit": 0.0, "dimensions_of_bonding": 3, "is_polar": false, "nearest_neighbours_Å": {"Ti–Zn": 2.75, "Sc–Zn": 2.87}, "neighbours": {"Sc": "8 Zn (4 at 2.87 and 4 at 2.88 Å), 1 Ti at 3.11 Å and 5 Sc (4 at 3.30 and 1 at 3.37 Å)", "Ti": "8 Zn at 2.75 Å, 2 Sc at 3.11 Å and 4 Ti at 3.30 Å", "Zn1": "8 Sc at 2.88 Å and 6 Zn (4 at 3.30 and 2 at 3.35 Å)", "Zn2": "4 Ti at 2.75 Å, 4 Sc at 2.87 Å and 1 Zn at 2.89 Å"}, "lowest_mixture_of_other_formulas": [{"formula": "ScZn", "space_group": "Pm-3m", "share_of_atoms": 0.667, "formation_energy_eV_per_atom": -0.407, "structure_is_from": "the Materials Project"}, {"formula": "TiZn", "space_group": "P4/mmm", "share_of_atoms": 0.333, "formation_energy_eV_per_atom": -0.263, "structure_is_by_analogy": true}], "energy_above_that_mixture_meV_per_atom": 21}, "structure": {"cell": {"a": 3.3, "c": 9.598}, "sites": [["Sc", "2g", 0, 0, 0.3244], ["Ti", "1a", 0, 0, 0], ["Zn", "1d", 0.5, 0.5, 0.5], ["Zn", "2h", 0.5, 0.5, 0.1507]], "relaxed_in": "r²SCAN", "before_relaxation": {"source": "a calculated one from the Alexandria database", "space_group": "P4/mmm", "cell": {"a": 3.287, "c": 9.815}, "sites": [["Sc", "2g", 0, 0, 0.3258], ["Ti", "1a", 0, 0, 0], ["Zn", "1d", 0.5, 0.5, 0.5], ["Zn", "2h", 0.5, 0.5, 0.15]]}}, "notes_on_the_results": {"notes": ["In its magnetic order, a distortion strains the crystal by up to 0.2%, which is averaged out in the structure that is given."]}, "run_times": {"relaxation_and_ground_state": ["The learned potential PET-MAD, first guess at the structure, which DFT may not use (6 atoms): 13 s on 4 vCPUs (Intel Xeon).", "r²SCAN single point, 8 runs: from 7 s (6 atoms, 432 k-points, light settings) to 25 s (6 atoms, 864 k-points, spin-polarised) on 4 vCPUs (AMD EPYC), summing to 2.1 min.", "r²SCAN single point, 5 runs (spin-polarised): from 6 s (12 atoms, 200 k-points, light settings) to 23 s (24 atoms, 108 k-points, light settings) on 16 vCPUs (AMD EPYC), summing to 60 s.", "r²SCAN relaxation, 2 runs (spin-polarised, 5 steps): 11 s (6 atoms, 384 k-points) and 26 s (12 atoms, 440 k-points) on 16 vCPUs (AMD EPYC).", "r²SCAN single point with band energies (12 atoms, 440 k-points, bands at 196 k-points, spin-polarised): 25 s on 16 vCPUs (AMD EPYC).", "Together these used 42 vCPU-minutes."]}}